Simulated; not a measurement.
{"material": "HfO2 with Gd on 12.5% of the cation sites and Nb on 12.5% of the cation sites, stress-free", "series": ["Fluorite oxides with 4 Gd on cation sites and 4 Nb on cation sites, in a cell of 32 formula units, stress-free: the host changes", "HfO2 with 4 X on cation sites and 4 Nb on cation sites, in a cell of 32 formula units, stress-free: the element X changes", "HfO2 with n Gd on cation sites and n Nb on cation sites, in a cell of 32 formula units, stress-free: the number n changes"], "method": "Plane-wave PAW DFT in our DFT code, with static nuclei, in a neutral periodic cell of 32 formula units, Hf24Gd4Nb4O64. Structures were searched with the learned potential PET-MAD, which also proposed the steps, and relaxed on r²SCAN+rVV10's forces at the k-point (¼, ¼, ¼). Values in r²SCAN, PBEsol and LDA are each relaxed again in that functional, on its own lattice, and HSE06's are single points on the r²SCAN+rVV10 structures. Energies, gaps and charges are taken on four k-points that include Γ, after a search for lower electronic states, which also tries spin in the main method, and in the others if the gap is narrow. A gap is between the last filled and the first empty level there, a defect's included. The smooth cutoff is centred at 570 eV, or 510 eV in HSE06. The cell's edges are free and its angles held. The polar phase's long axis is a, its polar and spacer layers alternate along b, and its polar axis is c. Space groups are those of the pure oxides. The starting state was tested for a plateau by relaxing its atoms further, towards 0.001 eV/Å, and then its cell if they moved, and any fall of over 0.5 meV per formula unit was kept. The reversed states and any minimum on a route weren't tested so. The cations are in one fixed quasi-random arrangement. The 4f shell of Gd is held in the core. Coordinations are Hoppe's effective ones, with their weighted bond lengths. The dopants' and vacancies' sites aren't searched again in the reversed state, so it can differ in energy. Uniform reversal is a climbing elastic band on which the rows of anions along c are held in step, as is the ions' net shift along a and b. The atoms are otherwise free. A barrier is its top over the starting state. That top wasn't tested for a second unstable direction, so a lower way may lie beside it. The polarisation is half the charge that a reversal moves along c, by Berry phases. Those phases, and the images' and the reversed state's energies, are at (¼, ¼, ¼). The steepest slope is the field along c at which the band's own path would run downhill throughout. Nothing is relaxed in a field, so it only estimates the intrinsic coercive field. Real films switch by nuclei and moving walls, at lower fields. The free path holds no atoms, and its barrier depends on the cell's size. It was searched with PET-MAD, on which its way between the saddles rests. The other methods have only the saddle that is highest in the main one.", "known_errors": ["The checks against measurements give mean differences, for r²SCAN+rVV10 unless another method is named. Our marks were set beforehand. A value's is in brackets, and changes between compositions or stresses have to be within 50% of their size, with 80% going the right way.", "The polarisation by the tetragonal route, against spontaneous ones inferred from Y-doped HfO2 films: 12% off on 3 values (mark 20%). This met our marks.", "That polarisation, against √3 times the remanent one of (111) HfO2 films with Ce, Y or Zr: 2.1 times as large on 5 values (mark 20%); the changes are 46% off; 2 of 2 go the right way. This missed our marks. A remanent value counts only the part of a film that is polar and switches.", "The steepest slope of a uniform reversal's energy against its polarisation, on the route where it's least, against the coercive fields along c of (111) HfO2 films with Ce, Y or Zr: 7.7 times as large on 5 values (mark 50%). This missed our marks. Films switch by nuclei and moving walls.", "Barriers have no measured values. Other dopants weren't checked, nor the effects of vacancies or strain.", "VASP's r²SCAN+rVV10 differs by 4% on 22 barriers (of 74 meV per formula unit on average).", "In undoped crystals, on 24 barriers (of 106 meV per formula unit on average), the differences from the RPA are 5% for r²SCAN+rVV10, 7% for r²SCAN, 5% for PBEsol, 9% for LDA and 12% for HSE06.", "The free path is searched twice, the second time harder, and the lower sound one is kept. ", "Our DFT code warns that the Berry phases' mesh is coarse, but 2×2×4 k-points changed 15 polarisations by 0.3% at most.", "Another quasi-random arrangement of the dopants changed 48 uniform barriers by 11% on average, and 37 meV per formula unit at most."], "doubts": ["Some of these results are doubtful; see the notes after them."], "starting_state": {"r²SCAN+rVV10": {"a_b_c_A": [5.261, 5.054, 5.08], "volume_per_cation_site_A3": 33.77, "by_element": {"Gd": {"coordination": 6.7, "bond_A": 2.283, "bader_charge_e": 2.2}, "Hf": {"coordination": 6.7, "bond_A": 2.133, "bader_charge_e": 2.73}, "Nb": {"coordination": 6.2, "bond_A": 2.035, "bader_charge_e": 2.87}, "O": {"coordination": 3.3, "bond_A": 2.127, "bader_charge_e": -1.34}}, "mean_anion_shifts_from_fluorite_A": {"tetragonal_along_a": 0.357, "polar_along_c": 0.286, "antipolar_along_c": 0.279}}, "gap_eV": {"r²SCAN+rVV10": 3.45, "HSE06": 4.54}}, "uniform_reversal": {"by the tetragonal structure": {"motion": "The threefold oxygens go back through their fluorite sites, and the same layers end polar.", "barrier_meV_per_formula_unit": {"r²SCAN+rVV10": 44.1, "r²SCAN": 40.5, "PBEsol": 42.7, "LDA": 43.9, "HSE06": 36.6}, "polarisation_uC_per_cm2": {"r²SCAN+rVV10": 53.4, "r²SCAN": 50.6, "PBEsol": 53.6, "LDA": 56.3}, "steepest_slope_as_a_field_there_and_back_MV_per_cm": {"r²SCAN+rVV10": [9.6, 12.1], "r²SCAN": [8.0, 11.1], "PBEsol": [9.4, 11.9], "LDA": [10.7, 12.6]}, "reversed_state's_energy_meV_per_formula_unit": {"r²SCAN+rVV10": -4.9, "r²SCAN": -4.9, "PBEsol": -4.2, "LDA": -4.1}, "r²SCAN+rVV10": {"band": "It began as a straight one by the undistorted tetragonal structure, since a band by way of the relaxed tetragonal minimum was higher.", "anions'_mean_travel_against_the_cations_A": 0.571, "effective_charge_of_an_anion_over_that_travel_e": -1.97, "images": {"charge_switched_uC_per_cm2": [0.0, 7.0, 14.1, 22.5, 32.5, 42.3, 54.7, 65.7, 75.4, 85.0, 92.8, 99.8, 106.7], "energy_meV_per_formula_unit": [0.0, 5.9, 19.5, 34.2, 40.6, 36.3, 30.2, 39.1, 44.1, 36.0, 18.0, 1.8, -4.9], "largest_force_left_eV_per_A": 0.07}}, "top": {"r²SCAN+rVV10": {"a_b_c_A": [5.249, 5.091, 5.084], "volume_per_cation_site_A3": 33.97, "by_element": {"Gd": {"coordination": 7.1, "bond_A": 2.311, "bader_charge_e": 2.22}, "Hf": {"coordination": 6.3, "bond_A": 2.126, "bader_charge_e": 2.73}, "Nb": {"coordination": 5.0, "bond_A": 1.971, "bader_charge_e": 2.86}, "O": {"coordination": 3.0, "bond_A": 2.116, "bader_charge_e": -1.34}}, "mean_anion_shifts_from_fluorite_A": {"tetragonal_along_a": 0.301, "polar_along_c": -0.107, "antipolar_along_c": -0.082}}, "gap_eV": {"r²SCAN+rVV10": 3.58, "HSE06": 4.69}}}, "with the layers changing roles": {"motion": "The spacer layers turn polar as the polar ones turn into spacers. Halfway is the Pbcn structure, or the tetragonal one where the antipolar shift vanishes.", "barrier_meV_per_formula_unit": {"r²SCAN+rVV10": 43.0, "r²SCAN": 38.0, "PBEsol": 41.9, "LDA": 45.5, "HSE06": 34.0}, "polarisation_uC_per_cm2": {"r²SCAN+rVV10": 52.6, "r²SCAN": 49.6, "PBEsol": 52.9, "LDA": 55.8}, "steepest_slope_as_a_field_there_and_back_MV_per_cm": {"r²SCAN+rVV10": [9.2, 13.1], "r²SCAN": [7.6, 12.0], "PBEsol": [9.2, 12.9], "LDA": [10.3, 14.3]}, "reversed_state's_energy_meV_per_formula_unit": {"r²SCAN+rVV10": -8.4, "r²SCAN": -9.0, "PBEsol": -7.5, "LDA": -7.0}, "antipolar_shift_near_halfway_A": {"r²SCAN+rVV10": 0.02, "r²SCAN": 0.02, "PBEsol": 0.02, "LDA": 0.02}, "r²SCAN+rVV10": {"anions'_mean_travel_against_the_cations_A": 0.566, "effective_charge_of_an_anion_over_that_travel_e": -1.96, "images": {"charge_switched_uC_per_cm2": [0.0, 6.1, 12.2, 18.5, 25.0, 30.3, 32.8, 43.2, 50.1, 56.1, 56.6, 61.1, 69.1, 75.1, 81.9, 88.4, 94.5, 99.5, 102.7, 105.1], "energy_meV_per_formula_unit": [0.0, 4.6, 15.4, 27.2, 36.2, 39.8, 40.2, 35.4, 30.3, 29.1, 30.9, 34.2, 40.3, 43.0, 38.3, 24.2, 7.5, -3.5, -7.4, -8.4], "largest_force_left_eV_per_A": 0.07}}, "top": {"r²SCAN+rVV10": {"a_b_c_A": [5.258, 5.092, 5.085], "volume_per_cation_site_A3": 34.03, "by_element": {"Gd": {"coordination": 7.1, "bond_A": 2.31, "bader_charge_e": 2.22}, "Hf": {"coordination": 6.3, "bond_A": 2.124, "bader_charge_e": 2.73}, "Nb": {"coordination": 5.1, "bond_A": 1.973, "bader_charge_e": 2.86}, "O": {"coordination": 3.0, "bond_A": 2.114, "bader_charge_e": -1.34}}, "mean_anion_shifts_from_fluorite_A": {"tetragonal_along_a": 0.307, "polar_along_c": -0.108, "antipolar_along_c": 0.095}}, "gap_eV": {"r²SCAN+rVV10": 3.63, "HSE06": 4.75}}}, "across the cation planes": {"motion": "The threefold oxygens go on through a plane of cations, by the Pbcm structure. That moves charge the opposite way to the other two routes.", "barrier_meV_per_formula_unit": {"r²SCAN+rVV10": 132.3, "r²SCAN": 143.4, "PBEsol": 133.9, "LDA": 133.0, "HSE06": 158.3}, "polarisation_uC_per_cm2": {"r²SCAN+rVV10": 67.1, "r²SCAN": 69.2, "PBEsol": 67.1, "LDA": 66.5}, "steepest_slope_as_a_field_there_and_back_MV_per_cm": {"r²SCAN+rVV10": [15.5, 15.8], "r²SCAN": [16.2, 16.6], "PBEsol": [16.3, 16.9], "LDA": [16.8, 17.5]}, "reversed_state's_energy_meV_per_formula_unit": {"r²SCAN+rVV10": 0.9, "r²SCAN": 0.9, "PBEsol": 0.9, "LDA": 0.9}, "r²SCAN+rVV10": {"anions'_mean_travel_against_the_cations_A": 0.698, "effective_charge_of_an_anion_over_that_travel_e": -2.03, "images": {"charge_switched_uC_per_cm2": [0.0, 7.8, 18.0, 31.4, 47.8, 66.6, 85.2, 101.6, 115.3, 126.1, 134.2], "energy_meV_per_formula_unit": [0.0, 7.9, 34.6, 77.8, 118.0, 132.1, 119.4, 83.1, 38.5, 9.2, 0.9], "largest_force_left_eV_per_A": 0.03}}, "top": {"r²SCAN+rVV10": {"a_b_c_A": [5.273, 4.987, 5.039], "volume_per_cation_site_A3": 33.12, "by_element": {"Gd": {"coordination": 7.0, "bond_A": 2.314, "bader_charge_e": 2.2}, "Hf": {"coordination": 6.2, "bond_A": 2.119, "bader_charge_e": 2.72}, "Nb": {"coordination": 5.8, "bond_A": 2.008, "bader_charge_e": 2.85}, "O": {"coordination": 3.0, "bond_A": 2.103, "bader_charge_e": -1.33}}, "mean_anion_shifts_from_fluorite_A": {"tetragonal_along_a": 0.365, "polar_along_c": 0.627, "antipolar_along_c": 0.628}}, "gap_eV": {"r²SCAN+rVV10": 3.44, "HSE06": 4.52}}}}, "easiest_uniform_route": {"r²SCAN+rVV10": "with the layers changing roles or by the tetragonal structure (within 2 meV)", "r²SCAN": "with the layers changing roles", "PBEsol": "with the layers changing roles or by the tetragonal structure (within 2 meV)", "LDA": "by the tetragonal structure or with the layers changing roles (within 2 meV)", "HSE06": "with the layers changing roles"}, "lowest_free_path_found": {"search": "PET-MAD relaxed 14 paths, towards 3 reversed states. The one that was kept, by its r²SCAN+rVV10 top, began as the route with the layers changing roles, taken as a moving front. It has 3 high summits in PET-MAD, of which r²SCAN+rVV10 refined 1.", "barrier_meV_per_formula_unit": {"r²SCAN+rVV10": 28.1, "r²SCAN": 23.1, "PBEsol": 27.7, "LDA": 30.0, "HSE06": 16.5}, "r²SCAN+rVV10": {"barrier_eV_per_cell": 0.9, "barrier_over_the_lowest_uniform_one": 0.65, "rows_of_oxygen_at_the_top": {"under a fifth of the way": 2, "on their way": 6, "over four fifths of the way": 8}}, "top": {"r²SCAN+rVV10": {"a_b_c_A": [5.266, 5.083, 5.096], "volume_per_cation_site_A3": 34.1, "by_element": {"Gd": {"coordination": 7.3, "bond_A": 2.318, "bader_charge_e": 2.22}, "Hf": {"coordination": 6.4, "bond_A": 2.125, "bader_charge_e": 2.73}, "Nb": {"coordination": 5.2, "bond_A": 1.969, "bader_charge_e": 2.86}, "O": {"coordination": 3.0, "bond_A": 2.115, "bader_charge_e": -1.34}}, "mean_anion_shifts_from_fluorite_A": {"tetragonal_along_a": 0.313, "polar_along_c": -0.122, "antipolar_along_c": 0.124}}, "gap_eV": {"r²SCAN+rVV10": 3.54, "HSE06": 4.68}}}, "changes": {"from": "HfO2, stress-free", "the barrier to uniform reversal by the tetragonal structure, in meV per formula unit": {"r²SCAN+rVV10": -41.5, "r²SCAN": -44.1, "PBEsol": -37.1, "LDA": -35.0, "HSE06": -43.6, "methods_agree_on_the_sign": "yes"}, "the barrier to uniform reversal with the layers changing roles, in meV per formula unit": "Not compared, as the two cases' bands pass by different structures halfway.", "the barrier to uniform reversal across the cation planes, in meV per formula unit": {"r²SCAN+rVV10": -35.4, "r²SCAN": -38.6, "PBEsol": -36.6, "LDA": -33.2, "HSE06": -41.8, "methods_agree_on_the_sign": "yes"}, "the barrier on the lowest free path found, in meV per formula unit": {"r²SCAN+rVV10": -32.8, "r²SCAN": -42.3, "PBEsol": -32.3, "LDA": -29.7, "methods_agree_on_the_sign": "yes", "note": "The two paths lead to different reversed states, by different routes, which the methods can rank differently."}, "the polarisation that reverses by the tetragonal structure, in μC/cm²": {"r²SCAN+rVV10": -0.5, "r²SCAN": -1.6, "PBEsol": -0.8, "LDA": -0.6, "methods_agree_on_the_sign": "yes"}, "the polarisation that reverses across the cation planes, in μC/cm²": {"r²SCAN+rVV10": -1.1, "r²SCAN": -0.1, "PBEsol": -0.6, "LDA": -0.9, "methods_agree_on_the_sign": "too close to tell"}}, "r²SCAN+rVV10_structure_at_the_top_with_the_layers_changing_roles": {"cell_A": [[10.515, 0.0, 0.0], [0.0, 10.183, 0.0], [0.0, 0.0, 10.17]], "fractional_positions": {"Gd": "0.0002 0.0011 0.0246; 0.4924 0.2499 0.2731; 0.5051 0.4954 0.5280; 0.7528 0.7565 0.0208", "Hf": "0.0030 0.9938 0.5228; 0.9963 0.2438 0.2778; 0.9964 0.2539 0.7779; 0.0074 0.4957 0.0296; 0.0067 0.4915 0.5242; 0.0024 0.7507 0.2709; 0.9984 0.7496 0.7733; 0.2412 0.9952 0.2764; 0.2381 0.9989 0.7777; 0.2541 0.2494 0.0229; 0.2614 0.2492 0.5296; 0.2426 0.5006 0.7811; 0.2581 0.7551 0.0339; 0.2603 0.7596 0.5329; 0.5078 0.0075 0.0226; 0.5088 0.9977 0.5236; 0.4894 0.2574 0.7758; 0.5041 0.5037 0.0253; 0.4975 0.7568 0.2736; 0.7397 0.9981 0.2726; 0.7504 0.9990 0.7760; 0.7509 0.2572 0.0233; 0.7587 0.2402 0.5230; 0.7618 0.7514 0.5229", "Nb": "0.2395 0.4887 0.2863; 0.4881 0.7643 0.7812; 0.7379 0.4988 0.2747; 0.7526 0.4924 0.7678", "O": "0.1569 0.1229 0.1419; 0.0895 0.1036 0.3781; 0.1634 0.1044 0.6236; 0.1058 0.1273 0.8767; 0.0967 0.3702 0.1550; 0.1461 0.3616 0.3972; 0.1039 0.3633 0.6466; 0.1478 0.3745 0.9019; 0.1731 0.6059 0.1393; 0.0846 0.5970 0.3738; 0.1675 0.6092 0.6295; 0.0878 0.6137 0.8861; 0.1168 0.8593 0.1547; 0.1516 0.8637 0.4023; 0.1043 0.8643 0.6484; 0.1494 0.8653 0.8967; 0.3988 0.1406 0.1169; 0.3420 0.1169 0.3949; 0.4205 0.1461 0.6267; 0.3460 0.1348 0.8764; 0.3400 0.3993 0.1453; 0.3742 0.3807 0.3970; 0.3500 0.3805 0.6578; 0.3995 0.3845 0.9019; 0.4191 0.6522 0.1244; 0.3280 0.6285 0.3790; 0.4136 0.6564 0.6450; 0.3366 0.6400 0.8840; 0.3566 0.8916 0.1469; 0.4017 0.8681 0.4048; 0.3542 0.8950 0.6497; 0.3950 0.8812 0.8974; 0.6557 0.1113 0.1280; 0.6041 0.1123 0.3900; 0.6673 0.0911 0.6237; 0.6007 0.1424 0.8886; 0.6025 0.3683 0.1334; 0.6592 0.3736 0.3945; 0.6184 0.3466 0.6547; 0.6547 0.4016 0.8985; 0.6595 0.6009 0.1381; 0.5937 0.6192 0.3727; 0.6794 0.5991 0.6349; 0.5808 0.6392 0.8802; 0.6001 0.8757 0.1523; 0.6530 0.8683 0.4008; 0.5971 0.8468 0.6477; 0.6323 0.8935 0.8917; 0.8939 0.1613 0.1336; 0.8497 0.1141 0.3892; 0.9143 0.1425 0.6300; 0.8455 0.1356 0.8799; 0.8424 0.4017 0.1516; 0.9021 0.3606 0.4085; 0.8566 0.3860 0.6526; 0.8998 0.3743 0.9051; 0.9212 0.6411 0.1298; 0.8356 0.6115 0.3844; 0.9212 0.6415 0.6234; 0.8405 0.6173 0.8675; 0.8607 0.8883 0.1626; 0.9058 0.8542 0.4080; 0.8498 0.8876 0.6394; 0.8901 0.8730 0.8808"}}, "notes_on_the_results": {"doubts": ["On the free path HSE06 has only a point at the r²SCAN+rVV10 top, and is much lower there. Its own top may lie elsewhere on that path and be higher."]}, "run_times": ["tighter r²SCAN+rVV10 relaxations of the phases in our DFT code, 14 runs (96 atoms): 68 to 159 s each on 8 vCPUs (AMD EPYC, Intel Xeon).", "one route's r²SCAN+rVV10 relaxations and elastic bands in our DFT code, with starts and steps from PET-MAD, 4 runs (96 atoms): 874 to 5,346 s each on 8 vCPUs (AMD EPYC, Intel Xeon).", "a search for paths with PET-MAD, and its r²SCAN+rVV10 saddles in our DFT code, 2 runs (96 atoms): 1,770 to 4,035 s each on 8 vCPUs (AMD EPYC, Intel Xeon).", "r²SCAN+rVV10 single points in our DFT code, with a search for lower electronic states and Bader charges (96 atoms): 5,238 s on 8 vCPUs (Intel Xeon).", "the phases, bands and saddle relaxed again in r²SCAN, in our DFT code, with steps from PET-MAD (96 atoms): 2,495 s on 8 vCPUs (AMD EPYC).", "tighter r²SCAN relaxations of the phases in our DFT code (96 atoms): 246 s on 8 vCPUs (AMD EPYC).", "r²SCAN single points in our DFT code, with a search for lower electronic states (96 atoms): 1,003 s on 8 vCPUs (Intel Xeon).", "the phases, bands and saddle relaxed again in PBEsol, in our DFT code, with steps from PET-MAD (96 atoms): 2,901 s on 8 vCPUs (Intel Xeon).", "tighter PBEsol relaxations of the phases in our DFT code (96 atoms): 221 s on 8 vCPUs (AMD EPYC).", "PBEsol single points in our DFT code, with a search for lower electronic states (96 atoms): 477 s on 8 vCPUs (AMD EPYC).", "the phases, bands and saddle relaxed again in LDA, in our DFT code, with steps from PET-MAD (96 atoms): 1,787 s on 8 vCPUs (AMD EPYC).", "tighter LDA relaxations of the phases in our DFT code (96 atoms): 387 s on 8 vCPUs (Intel Xeon).", "LDA single points in our DFT code, with a search for lower electronic states (96 atoms): 618 s on 8 vCPUs (Intel Xeon).", "HSE06 single points in our DFT code, with a search for lower electronic states (96 atoms): 3,283 s on 16 vCPUs (Intel Xeon).", "r²SCAN+rVV10 single points in our DFT code, with a search for lower electronic states and Berry phases (96 atoms): 6,621 s on 8 vCPUs (Intel Xeon).", "r²SCAN single points in our DFT code, with a search for lower electronic states and Berry phases (96 atoms): 2,169 s on 8 vCPUs (AMD EPYC).", "PBEsol single points in our DFT code, with a search for lower electronic states and Berry phases (96 atoms): 3,291 s on 8 vCPUs (Intel Xeon).", "LDA single points in our DFT code, with a search for lower electronic states and Berry phases (96 atoms): 1,462 s on 8 vCPUs (AMD EPYC).", "r²SCAN+rVV10 single points in our DFT code, with a search for lower electronic states, 2 runs (96 atoms): 540 to 1,144 s each on 8 vCPUs (Intel Xeon)."]}